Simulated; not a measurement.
{"formula": "K3PtH5", "space_group": "P4/mbm", "property": "electric field gradients and quadrupole couplings", "method": {"name": "r²SCAN", "program": "dft", "known_error": "In our tests on 74 crystals, 83 quadrupole couplings of various elements lay typically 10% from the measured ones, and within 25% four times in five, though small ones can be far off."}, "notes": ["The gradients are for atoms at rest. Vzz is the tensor's principal value of largest size. A coupling is the size of eQVzz/h, for the isotope's tabulated quadrupole moment Q (Stone, IAEA, INDC(NDS)-0833, 2021). A site's number counts its element's sites in the structure's order.", "Spin–orbit coupling is left out, which can move the gradients at and beside Pt. In our tests it moved some heavy elements' by next to nothing, and Bi's in Bi₂Se₃ by over half.", "Our tests had no ²H.", "The remaining notes are on the crystal's structure and ground state.", "The gap in r²SCAN is typically 20 to 30% too narrow, by our tests."], "structure": {"cell": {"a": 7.356, "c": 5.719}, "sites": [["K", "2a", 0, 0, 0], ["K", "4h", 0.1833, 0.6833, 0.5], ["Pt", "2d", 0, 0.5, 0], ["H", "2b", 0, 0, 0.5], ["H", "8k", 0.3869, 0.8869, 0.2011]], "relaxed_in": "r²SCAN", "starting_structure": "a calculated one from the Materials Project"}, "values": {"sites": {"K1": {"Vzz_1e21_V_per_m2": -0.88, "asymmetry": 0.0, "Vzz_axis": "along c (towards a neighbouring H)", "isotope": "39K", "quadrupole_coupling_size_MHz": 1.28, "highest_NQR_line_MHz": 0.64}, "K2": {"Vzz_1e21_V_per_m2": -1.21, "asymmetry": 0.24, "Vzz_axis": "at right angles to c", "isotope": "39K", "quadrupole_coupling_size_MHz": 1.76, "highest_NQR_line_MHz": 0.89}, "Pt": {"Vzz_1e21_V_per_m2": null}, "H1": {"Vzz_1e21_V_per_m2": -0.047, "asymmetry": 0.0, "isotope": "2H", "quadrupole_coupling_size_MHz": 0.0033, "highest_NQR_line_MHz": 0.0024}, "H2": {"Vzz_1e21_V_per_m2": 1.33, "asymmetry": 0.04, "isotope": "2H", "quadrupole_coupling_size_MHz": 0.092, "highest_NQR_line_MHz": 0.07}}}, "ground_state": {"method": "r²SCAN", "program": "dft", "energy_above_hull_meV_per_atom": 4, "magnetic_order": "none"}, "notes_on_the_results": {"notes": ["In 10²¹ V/m², Vzz comes out as +72.4 (asymmetry 0.05) at Pt. That isn't given as a value, since it's what is left of large parts that cancel, on which our codes have disagreed."]}, "run_times": {"this_property": ["r²SCAN single point with electric field gradients (18 atoms, 175 k-points): 9 s on 4 vCPUs (AMD EPYC)."]}}